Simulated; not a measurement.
{"formula": "Na2Sn2Ge2O7", "space_group": "P-3", "property": "refractive index and optical absorption", "method": {"name": "r²SCAN by independent particles, moved to HSE06's gap, without excitons, local fields, phonons or spin–orbit coupling", "program": "dft", "known_error": "In our tests on 54 crystals with direct gaps over 1.2 eV, it missed the refractive index measured below the gap by 3% on average, while Abbe numbers were about a quarter too high, and absorption near the edge was often only half the measured."}, "notes": ["The onsets share the error of HSE06's gap. In our tests on 31 oxides and halides of Zn, Cd, Ga, In, Ge, Sn or Sb, HSE06's gap was nearly always narrower than the measured one, by 0.55 eV on average.", "Coordinates of k are in the reciprocal axes of the conventional cell.", "The remaining notes are on the crystal's structure and ground state.", "The gap in r²SCAN is typically 20 to 30% too narrow, by our tests."], "structure": {"cell": {"a": 5.495, "c": 7.433}, "sites": [["Na", "2d", "1/3", "2/3", 0.4351], ["Sn", "2d", "1/3", "2/3", 0.8682], ["Ge", "2c", 0, 0, 0.2386], ["O", "1a", 0, 0, 0], ["O", "6g", 0.0771, 0.3358, 0.693]], "relaxed_in": "r²SCAN", "starting_structure": "a calculated one, made by putting other elements into a structure from the Materials Project or the Crystallography Open Database and relaxing it with the learned potential PET-OMat"}, "values": {"refractive_index_at_long_wavelengths": 1.96, "electronic_permittivity": 3.84, "refractive_index_at_589_nm": 2.05, "refractive_index_at_589_nm_by_polarisation": {"across c": 2.11, "along c": 1.91}, "birefringence_at_long_wavelengths": 0.143, "birefringence_at_589_nm": 0.198, "abbe_number": 14, "onset_of_direct_absorption_at_1_per_μm_eV": 3.8, "onset_above_band_gap_eV": 1.05, "onset_of_direct_absorption_at_10_per_μm_eV": 3.84, "direct_absorption_at_589_nm_per_μm": 0, "efficiency_of_an_ideal_solar_cell_0.5_μm_thick_by_direct_absorption_percent": 0.2}, "ground_state": {"method": "r²SCAN", "program": "dft", "energy_above_hull_meV_per_atom": 0, "magnetic_order": "none"}, "notes_on_the_results": {"notes": ["Every transition is moved up by 0.58 eV, which makes the least direct gap 3.80 eV, as in HSE06. The band gap in HSE06 is 2.74 eV, and without phonons nothing is absorbed between the two.", "The transition across r²SCAN's least direct gap, at a point near k = (0.62, −0.31, 0.12), is allowed: its Kane energy 2|p|²/m is 1.70 eV, as a mean over polarisations (2.5 across c and 0.00 along c). Another strong transition lies only 0.11 eV higher, and isn't counted.", "The polarisations' onsets lie close together: their spread, from where one reaches 1 per μm to where all do, is 0.01 eV.", "Up to 11 eV, the mean ε₂, smoothed by 0.1 eV, has peaks of 6.0 at 4.3 eV, 4.0 at 6.6 eV and 3.0 at 7.9 eV.", "Sunlight (AM1.5G) offers 3.6 mA/cm² above the band gap of 2.74 eV, of which a film 500 nm thick on a mirror, with no reflection at its front, absorbs 0.1 by direct transitions. With only the radiative loss of a perfect absorber with that gap, a film's efficiency would be 0.2%. With so indirect a gap a real film also absorbs with a phonon's help, as silicon does, and could be far more efficient."]}, "run_times": {"this_property": ["HSE06 single point with band energies (13 atoms, 48 k-points, bands at 5 k-points): 12 s on 16 vCPUs (AMD EPYC).", "r²SCAN single point with independent-particle optics (13 atoms, 81 k-points, 100 bands, k·p interpolation between the k-points): 72 s on 4 vCPUs (Intel Xeon).", "r²SCAN single point with independent-particle optics (13 atoms, 81 k-points, 1 k-point for the optics, 22 empty bands): 21 s on 4 vCPUs (Intel Xeon).", "Together these used 9.4 vCPU-minutes."]}}